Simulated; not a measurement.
{"formula": "Ti8WSn2", "space_group": "Immm", "property": "relaxed structure and formation energy", "method": {"name": "r²SCAN", "program": "dft", "known_error": "On alloys and other crystals with few anions or none in our tests, it missed measured formation enthalpies by 0.05 eV per atom and volumes by 1.5% on average. Its competing phases and elements may have used any of our builds. Put on one zero, their energies agreed within 0.13 meV per atom in nine of ten, but about one magnetic run in fifty ended in another state."}, "notes": ["A learned potential took the relaxation's first steps, and DFT finished it. No distortion of lower symmetry was looked for, except any that an order of spins or orbitals brings, so the crystal may be unstable against one.", "The values with spin–orbit coupling rest on a further run, with no atom moved and the spins started along c. All the others leave it out.", "The hull is built from a list of measured and predicted phases of these elements, in the same method. Most of those were relaxed by a learned potential and then loosely by DFT, which in a few left the potential's cell as it was.", "In our tests the cohesive energies of 22 transition metals missed by 0.4 eV per atom on average, and a compound carries its elements' errors in proportion.", "The states at the Fermi level are averaged over about 0.1 eV.", "A label such as Ti1 counts that element's sites, in the structure's order.", "The formation energy is relative to ω-Ti (lower in r²SCAN than its usual form), bcc W and grey Sn.", "Our list of phases has no other structure of this formula, so none was compared.", "r²SCAN puts grey tin, the reference for Sn, about 0.1 eV per atom too far below white tin, the metal (against the real difference in Mehl et al., arXiv:2010.07168). So a metal's formation energy can be about 0.1 eV too high for each Sn atom, as our fit to measured intermetallics also finds, with a wide scatter. That changes its energy above the hull only where elemental Sn is a competing phase.", "r²SCAN can give a metal moments that are too large, or that the real one lacks, and can choose the wrong order."], "structure": {"cell": {"a": 4.716, "b": 6.309, "c": 13.418}, "sites": [["Ti", "4g", 0, 0.2565, 0], ["Ti", "4i", 0, 0, 0.1671], ["Ti", "8l", 0, 0.2328, 0.3645], ["W", "2b", 0, 0.5, 0.5], ["Sn", "4j", 0.5, 0, 0.3125]], "relaxed_in": "r²SCAN", "before_relaxation": {"source": "a calculated one from the Alexandria database", "space_group": "Immm", "cell": {"a": 4.694, "b": 6.331, "c": 13.424}, "sites": [["Ti", "4g", 0, 0.259, 0], ["Ti", "4i", 0, 0, 0.1677], ["Ti", "8l", 0, 0.2306, 0.3636], ["W", "2b", 0, 0.5, 0.5], ["Sn", "4j", 0.5, 0, 0.312]]}}, "values": {"formation_energy_eV_per_atom": -0.174, "energy_above_hull_meV_per_atom": 86, "cohesive_energy_eV_per_atom": 4.9, "band_gap_eV": 0.0, "states_at_fermi_level_per_eV_per_atom": 0.72, "unenhanced_sommerfeld_coefficient_mJ_per_K2_per_mol_of_atoms": 1.7, "density_g_per_cm3": 6.69, "volume_Å3_per_atom": 18.14, "magnetic_order": "antiferromagnetic", "kind_of_order_is_decided_in_this_method": true, "net_moment_μB_per_formula_unit": 0.0, "formation_energy_with_spin_orbit_eV_per_atom": -0.17, "band_gap_with_spin_orbit_eV": 0.0, "states_at_fermi_level_with_spin_orbit_per_eV_per_atom": 0.74, "dimensions_of_bonding": 3, "is_polar": false, "nearest_neighbours_Å": {"Ti–W": 2.48, "Ti–Ti": 2.77, "Ti–Sn": 2.86}, "neighbours": {"Ti1": "8 Ti at 2.77 to 3.24 Å, 2 W at 2.86 Å and 2 Sn at 2.95 Å", "Ti2": "8 Ti (2 at 2.77, 4 at 2.93 and 2 at 3.03 Å), 4 Sn (2 at 3.06 and 2 at 3.17 Å) and 2 W at 3.25 Å", "Ti3": "1 W at 2.48 Å, 3 Sn (2 at 2.86 and 1 at 2.91 Å) and 7 Ti at 2.93 to 3.37 Å", "W": "12 Ti (4 at 2.48, 4 at 2.86 and 4 at 3.25 Å) [distorted cuboctahedron]", "Sn": "12 Ti at 2.86 to 3.17 Å [anticuboctahedron]"}, "lowest_mixture_of_other_formulas": [{"formula": "Ti3Sn", "space_group": "Pm-3n", "share_of_atoms": 0.727, "formation_energy_eV_per_atom": -0.344, "structure_is_by_analogy": true}, {"formula": "Ti", "share_of_atoms": 0.159}, {"formula": "TiW4", "space_group": "R-3m", "share_of_atoms": 0.114, "formation_energy_eV_per_atom": -0.085, "structure_is_from": "our own calculations"}], "energy_above_that_mixture_meV_per_atom": 86}, "run_times": {"relaxation_and_ground_state": ["The learned potential PET-MAD, first guess at the structure, which DFT may not use (11 atoms): 13 s on 4 vCPUs (AMD EPYC).", "r²SCAN single point, 4 runs (11 atoms): from 12 s (240 k-points, light settings) to 30 s (480 k-points) on 4 vCPUs (Intel Xeon), summing to 75 s.", "r²SCAN single point, 15 runs (spin-polarised): from 6 s (11 atoms, 288 k-points, light settings) to 56 s (22 atoms, 144 k-points, light settings) on 16 vCPUs, summing to 7.3 min.", "r²SCAN relaxation, 4 runs (spin-polarised): from 20 s (22 atoms, 96 k-points, 5 steps) to 46 s (11 atoms, 192 k-points, 6 steps) on 16 vCPUs, summing to 2.5 min.", "r²SCAN single point with band energies (22 atoms, 240 k-points, bands at 138 k-points, spin-polarised): 50 s on 16 vCPUs (AMD EPYC).", "r²SCAN single point with density of states (22 atoms, 64 k-points, 512-point k-mesh for the density of states, spin-polarised): 25 s on 16 vCPUs (AMD EPYC).", "r²SCAN+SOC single point with density of states (22 atoms, 64 k-points, 512-point k-mesh for the density of states): 1.8 min on 16 vCPUs (AMD EPYC).", "Together these used 3.5 vCPU-hours."]}}